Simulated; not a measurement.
{"formula": "AgMnOSe", "space_group": "P4/nmm", "property": "optical response and colour of a metal", "method": {"name": "r²SCAN", "program": "dft", "known_error": "In our tests on 21 metals, its reflectance near 633 nm missed the measured one by 4 percentage points in the median, but by 19 to 28 in copper, TiN and AuAl₂, and in an earlier test by 38 in VN."}, "notes": ["The spectrum is that of independent particles, without local fields or spin–orbit coupling. The free electrons' damping isn't calculated, but taken as 0.1 eV. The transitions between bands are smeared by 0.1 eV, and their lifetimes, which would smooth peaks and dips, are left out.", "A reflectance is a flat surface's at normal incidence, and the colour is that of its mirror reflection in daylight. They and ε are means over polarisations. The film is free-standing and has that mean ε, and the sunlight is AM1.5G. The sphere is far smaller than the wavelength, and a value for a range is a mean over photon energy. The dip is the lowest clear local minimum from 390 to 750 nm, and its place is only rough.", "r²SCAN puts the filled d bands of Ag too high, so any transitions from them begin too low, in a true metal by some tenths of an eV. These are the figures of the magnetic order that is given, and can change much with that order. The plasma energy and colour can be far off if the moments are false.", "The lowest plasmon is taken as the first energy at which ε₁ rises through zero with an ε₂ under 2, or under 5 if that zero is sharp. The strongest peak of energy loss can lie far higher.", "The remaining notes are on the crystal's structure and ground state.", "Without a U, r²SCAN can turn an insulating sulfide or selenide with moments into a metal, as r²SCAN did GaV₄S₈ in our tests, though most such metals had no gap in HSE06 either.", "r²SCAN can give a metal moments that are too large, or that the real one lacks, and can choose the wrong order."], "structure": {"origin_choice": 2, "cell": {"a": 3.983, "c": 9.545}, "sites": [["Ag", "2a", 0.75, 0.25, 0], ["Mn", "2c", 0.25, 0.25, 0.4551], ["O", "2b", 0.75, 0.25, 0.5], ["Se", "2c", 0.25, 0.25, 0.1873]], "relaxed_in": "r²SCAN", "starting_structure": "a calculated one from the Open Quantum Materials Database"}, "values": {"unscreened_plasma_energy_of_free_electrons_eV": 1.9, "least_unscreened_plasma_energy_over_polarisations_eV": 0.37, "polarisation_of_plasmon_and_onset": "across c", "lowest_plasmon_eV": 1.85, "interband_onset_eV": null, "width_of_clear_window_above_plasmon_eV": 0.46, "reflectance_percent": {"450 nm": 23, "550 nm": 16, "633 nm": 9, "650 nm": 11}, "permittivity_at_633_nm": {"ε1": 3.4, "ε2": 0.33}, "dip_in_reflectance": {"wavelength_nm": 630, "reflectance_percent": 9}, "interband_ε2": {"0.5 eV": 35, "0.75 eV": 15, "1 eV": 6.5, "1.25 eV": 3.5, "1.5 eV": 2.4, "2 eV": 0.28, "3 eV": 6.1, "5 eV": 4.8}, "colour_CIELAB": {"L*": 46, "a*": -6, "b*": -15, "C*": 16}, "sunlight_absorbed_by_an_opaque_piece_percent": 58, "daylight_through_a_10_nm_film_percent": 83, "width_of_hyperbolic_range_eV": 0.92, "absorption_of_a_small_sphere_in_water_um2_per_um3": {"400 to 700 nm": 7.0, "700 to 1350 nm": 27}, "mean_interband_ε2_from_800_to_2500_nm": 9.6}, "ground_state": {"method": "r²SCAN", "program": "dft", "energy_above_hull_meV_per_atom": 150, "magnetic_order": "antiferromagnetic"}, "notes_on_the_results": {"notes": ["The free electrons' plasma energy is 1.90 eV (2.3 across c and 0.4 along c). The plasmon is given for light polarised across c, where the crystal conducts best. That polarisation's ε₁ first rises through zero at 0.19 eV, but with an ε₂ of 137 that is too damped to count as a plasmon. The lowest zero that is sharp, or has little loss, is the plasmon at 1.85 eV. By axis, the lowest plasmons are: 1.85 eV (a zero at 0.19 eV is too damped) across c and none under 8 eV (a zero at 4.03 eV is too damped) along c.", "Up to 8 eV, the mean ε₂ of the transitions between bands has local peaks of 6.3 at 3.3 eV, 4.8 at 5.0 eV and 5.8 at 6.7 eV. For light polarised across c, the ε₂ of the transitions between bands is already over 1 at 0.3 eV, the lowest energy that is looked at, so no onset is given. But it falls under 1 higher up. Counting only energies below 5 eV, it stays there longest from 1.48 eV, and that stretch ends at 2.31 eV. It stays under 1 from the plasmon up to 2.31 eV, which is a clear window of 0.46 eV.", "At 633 nm, by axis, ε is 0.84 + 0.35i across c and 8.6 + 0.28i along c. Depending on the polarisation, it reflects 1% across c and 24% along c, a contrast of 23 points.", "Between 0.5 and 5 eV, a small sphere of it in water absorbs with its most prominent peak at 1.55 eV, where its cross-section for each volume is 121 μm² per μm³ and ε is −3.3 + 0.89i for the polarisation that absorbs most. The sphere's plasmon needs ε₁ near −3.5 and a small ε₂.", "From 0.48 eV to 1.40 eV the crystal is hyperbolic: ε₁ is negative for one polarisation and positive for another, and in both larger in size than ε₂. The loss matters least at 0.79 eV, where ε is −26 + 18i across c and 10 + 7.1i along c. Its lower end is set by the negative ε₁, and just beyond it ε is −63 + 65i across c. Its upper end is set by the positive ε₁, and just beyond it ε is 6.1 + 6.1i along c. The next widest such range is from 1.57 to 1.80 eV."]}, "run_times": {"this_property": ["r²SCAN single point with independent-particle optics (8 atoms, 588 k-points, 147-point k-mesh for the optics, 112 bands, k·p interpolation between the k-points, spin-polarised): 1.8 min on 4 vCPUs (AMD EPYC)."]}}